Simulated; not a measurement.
{"formula": "Yb(SeO3)F", "space_group": "P2_1/c", "property": "orbital make-up of the electronic states", "method": {"name": "r²SCAN, with Löwdin's projections of the states", "program": "our DFT code", "known_error": "In our tests on 61 crystals, our DFT code and VASP agreed within 0.05 eV on a centre and 1 point on a share nine times in ten, but another choice of orbitals often changes a share by 10 to 60% of itself, and typically moves a centre by 0.1 eV, or by 0.3 for an early metal's d and 0.7 for a metal's p."}, "notes": ["Our DFT code projects the states on free atoms' orbitals, made orthogonal by Löwdin's method, and our own script averages over energy, so counts and shares are approximate.", "A shell's centre is the mean energy of the middle 80% of its filled states, over all its element's atoms, and its marks are the means around their 10% and 90% points. Its count includes its share of the bonds, so a formally empty shell has one too.", "What a shell has below the lowest energy that is counted, as in the 2s bands of N, O and F, is left out, so its count can be short.", "Energies are from the valence-band top, and states are counted down to −12 eV. A shell may have gaps between its marks, so its centre is a mean and needn't be a level. Weight in a distant band can pull a mark far out, and the centre too.", "The shares of the highest filled and the lowest empty state are means over any states that are degenerate with them. Those within 0.3 eV can differ, since a flatter band nearby can outweigh that state.", "The rest of the states lies in shells that aren't named, such as most elements' outer s, or in no orbital, as between the atoms. Most metals' empty p shells aren't projected on, so their neighbours' counts and shares take in part of that weight.", "The d shell of Yb is wide enough to take in part of the neighbours' states, so its weight in the filled states can be too high.", "These states are calculated without spin–orbit coupling, which would split Se 4p and Yb 4f.", "The remaining notes are on the crystal's structure and ground state.", "r²SCAN binds trivalent Yb too weakly, by about 0.6 eV for each Yb atom beyond its usual error, and divalent YbCl₂ by 0.4, in our tests against measurement. It also puts Yb's filled 4f levels too high, which narrows the gap of a compound of divalent Yb or closes it.", "Beside the open 4f shell of trivalent Ce, Eu or Yb, the gap in r²SCAN usually opens at the 4f levels, and was 4 to 8 times too narrow in our tests on five oxides.", "r²SCAN can choose the wrong magnetic order, or give one to a crystal that really has none."], "caution": "The crystal's structure or ground state is in some doubt; see the notes after the results.", "structure": {"cell": {"a": 6.512, "b": 6.893, "c": 7.083, "beta": 98.63}, "sites": [["Yb", "4e", 0.1378, 0.1364, 0.3256], ["Se", "4e", 0.353, 0.6188, 0.2896], ["O", "4e", 0.1776, 0.6941, 0.7792], ["O", "4e", 0.1745, 0.0295, 0.6469], ["O", "4e", 0.4828, 0.1845, 0.3615], ["F", "4e", 0.1632, 0.1205, 0.0243]], "relaxed_in": "r²SCAN", "starting_structure": "a calculated one from the Materials Project"}, "values": {"filled_shells": {"Yb 5d": {"electrons_per_atom": 1.1, "centre_eV": -3.84, "lower_mark_eV": -6.6, "upper_mark_eV": -1.3}, "Yb 4f": {"electrons_per_atom": 13.0, "centre_eV": -1.62, "lower_mark_eV": -2.7, "upper_mark_eV": -0.6}, "Se 4p": {"electrons_per_atom": 2.1, "centre_eV": -4.84, "lower_mark_eV": -6.1, "upper_mark_eV": -1.1}, "O 2p": {"electrons_per_atom": 4.9, "centre_eV": -2.77, "lower_mark_eV": -6.0, "upper_mark_eV": -0.8}, "F 2p": {"electrons_per_atom": 5.6, "centre_eV": -3.55, "lower_mark_eV": -4.8, "upper_mark_eV": -2.0}}, "shares_within_0.3_eV_of_the_valence_band_top_percent": {"O 2p": 60, "Se 4p": 12, "Yb 4f": 11, "Yb 5d": 2, "F 2p": 2, "the rest": 12}, "shares_within_0.3_eV_of_the_conduction_band_bottom_percent": {"Yb 4f": 92, "O 2p": 5, "F 2p": 1, "the rest": 1}, "shares_of_the_highest_filled_state_percent": {"O 2p": 55, "Yb 4f": 17, "Se 4p": 11, "Yb 5d": 3, "F 2p": 1, "the rest": 12}, "shares_of_the_lowest_empty_state_percent": {"Yb 4f": 96, "O 2p": 2, "Se 4p": 1, "the rest": 1}, "other_spins_edge_below_the_valence_band_top_eV": 0.12, "other_spins_edge_above_the_conduction_band_bottom_eV": 4.17, "top_and_bottom_have_opposite_spins": false}, "ground_state": {"method": "r²SCAN", "program": "our DFT code", "energy_above_hull_meV_per_atom": 0, "magnetic_order": "ferromagnetic", "kind_of_order_is_decided_in_this_method": false}, "notes_on_the_results": {"notes": ["The remaining notes are on the crystal's structure and ground state.", "The magnetic order is undecided, since the lowest states are too close to rank with confidence.", "The gap depends on the order: in r²SCAN and on the same k-points, another state, with opposed spins and no net moment, has a gap that is 0.09 eV wider."]}, "run_times": {"this_property": ["Our DFT code, r²SCAN single point with density of states (24 atoms, 100 k-points, 576-point k-mesh for the density of states, spin-polarised): 3.5 min on 16 vCPUs (AMD EPYC)."]}}